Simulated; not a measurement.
{"material": "amorphous SiO₂/largely crystalline HfO₂ with an oxide layer of 75% Ho and 25% Nb", "family": "dipole layers between amorphous silica and largely crystalline hafnia", "design": {"dopant": "Nb", "codopant": "Ho", "share": 75}, "added_cations_1e14_per_cm2": {"Ho": 5.44, "Nb": 1.81}, "method": "Learned potentials made this structure. NEP89 quenched the two films, and PET-MAD relaxed them, and then, with every mass set to 25 u, melted the middle of the stack at 5000 K, held it at 3200 K for 4.5 ps, cooled it to 1400 K in 9 ps and then to 100 K, and relaxed it. r²SCAN in our DFT code at 500 eV (PAW, Γ point, dipole correction) then relaxed it for up to 12 steps, towards 0.12 eV/Å. Atoms tagged 0 stayed where the potentials put them, and those tagged 2 moved as one body. The undoped stacks' and crystalline oxides' values were calculated beforehand in our DFT code, with the same PAW files. A threshold shift is the vacuum step of a blank, which is the same stack with a layer of HfO₂, less this stack's. The learned potential is poor for open 4f shells, so it melted Y in place of Ho, and only the DFT relaxation tells the two apart. There Ho is trivalent, with its 4f electrons held in the core, so their levels are left out of the gap.", "check_against_measurements": "This method missed its check: for six elements, differences between mean shifts were 0.32 V off, where 0.25 was allowed and predicting no change gives 0.44. That supports a large change's direction, and not its size. The other quantities are unchecked. No measured shift was compared for Ho. No measured shift was compared for Nb.", "limits": "There is no silicon channel, gate metal or fixed charge, and the layer was put at the interface by hand. The potentials have no explicit long-range electrostatics. PET-MAD's energies favour large dipoles more than r²SCAN's do, so it probably exaggerates differences between layers. The slab's free faces can set its gap. The melt's height is fixed by an assumed volume for each oxide, which the added thickness mostly repeats.", "note": "This is one small glass. Its step scatters from glass to glass by 0.6 to 1.2 V, depending on the layer, so only the mean of many is a prediction. A state's shares are as our DFT code divides it among the atoms, and another division would give other shares.", "caution": "Some of these results are doubtful; see the notes after them.", "zero_of_the_shifts": "The blank only adds HfO₂ to HfO₂, which should shift nothing, yet its vacuum step lies 0.26 ± 0.05 V from that of the stack with no layer, for an unknown cause. So the zero of these shifts is unsure by about that much, and those from the blank were mostly more negative than the measured ones.", "threshold_shift_of_all_cells_V": {"mean": -0.393, "standard_error": 0.077, "cells": 127, "mean_from_the_stack_with_no_layer": -0.137}, "r2SCAN": {"vacuum_step_hafnia_less_silica_eV": -1.508, "slab_gap_eV": 4.093, "highest_filled_state_shares": {"O": 0.96, "Si": 0.02, "Hf": 0.0, "Ho": 0.02, "Nb": 0.0}, "lowest_empty_state_shares": {"O": 0.33, "Si": 0.0, "Hf": 0.05, "Ho": 0.05, "Nb": 0.57}, "threshold_shift_V": -0.017, "largest_force_left_eV_per_angstrom": 0.11, "dopants": {"Ho": {"effective_coordination_number": 5.27, "oxygen_bond_angstrom": 2.237, "share_of_its_oxygens_on_Si": 0.55, "share_of_its_oxygens_on_Hf": 0.34}, "Nb": {"effective_coordination_number": 4.33, "oxygen_bond_angstrom": 1.895, "share_of_its_oxygens_on_Si": 0.2, "share_of_its_oxygens_on_Hf": 0.4}}, "Si_O_Si_bridges": 40, "oxygens_on_one_Si": 16, "O_O_bonds": 0}, "structure_from_the_learned_potentials": {"cell_angstrom": [10.5, 10.5, 29.0], "elements": "O Si Si O O O Si O O O O Si O Si Si O Si Si O O O Si Si O O O O O O O O O Si O O O Si Si O O O Si O O O O Si O Si O Si O O O O Si O O Si Si O O Si Si O O Si O Si O O O Hf O O Hf O O Hf O O O Hf Hf Hf O O Hf O O Hf O O Hf O O O Hf O O O O O O Hf Hf O O O O O O O O O O O Hf Hf O O O O O O Hf Hf O O Hf O O Hf Hf Hf O O O O Hf O Hf Hf Hf O Ho O O O Ho O O Ho O O Ho O Nb O Nb O O Ho O O Ho", "tags": "1101111001111010111110111011011110010100000000110000011001111100100100001221221122211221221112221111111221112112122212211121221222112222211112211111111111111111111111", "positions_angstrom": [[2.697, 0.651, 11.316], [1.603, 7.9, 9.2], [0.545, 3.571, 8.643], [3.474, 3.086, 11.001], [10.489, 4.643, 9.716], [7.297, 3.014, 11.903], [3.333, 3.45, 15.467], [4.433, 6.752, 5.056], [5.133, 9.379, 5.552], [9.302, 9.811, 10.681], [4.87, 5.496, 9.308], [9.921, 6.027, 10.362], [9.056, 0.934, 12.645], [8.955, 9.348, 6.692], [1.834, 5.741, 16.603], [5.259, 4.156, 5.112], [8.56, 9.946, 12.141], [5.636, 9.95, 12.96], [2.378, 8.843, 10.246], [7.252, 9.995, 9.222], [9.554, 5.755, 11.877], [8.358, 6.497, 7.946], [3.447, 9.778, 10.935], [4.52, 3.892, 16.459], [2.062, 4.445, 15.674], [4.256, 7.725, 7.493], [8.624, 6.501, 9.515], [0.785, 0.739, 14.951], [6.817, 6.023, 7.87], [1.869, 3.52, 18.306], [5.925, 9.008, 14.232], [3.729, 3.258, 13.918], [5.854, 0.271, 9.248], [9.848, 2.943, 7.668], [9.446, 10.3, 7.906], [4.204, 9.171, 12.312], [4.066, 5.213, 5.49], [2.101, 2.259, 11.021], [5.896, 3.523, 7.522], [5.955, 1.586, 5.596], [10.474, 4.151, 5.379], [6.244, 3.152, 5.976], [1.408, 8.662, 7.729], [2.59, 8.597, 5.488], [10.284, 9.016, 5.767], [8.441, 7.936, 7.266], [7.408, 2.614, 10.353], [1.307, 2.442, 9.57], [6.064, 0.06, 6.21], [7.864, 3.404, 5.79], [1.165, 8.214, 6.196], [2.559, 4.74, 5.042], [1.379, 4.453, 7.545], [8.614, 1.684, 9.768], [1.305, 2.315, 12.423], [1.242, 4.994, 5.994], [0.971, 6.608, 6.025], [2.506, 6.57, 9.038], [0.694, 7.738, 14.784], [8.746, 0.092, 9.36], [4.698, 9.966, 9.981], [7.177, 4.04, 9.606], [9.262, 3.897, 6.454], [3.867, 6.323, 8.283], [6.909, 10.026, 11.955], [5.434, 0.229, 7.71], [4.122, 8.143, 5.895], [0.359, 7.324, 10.015], [6.134, 4.733, 8.583], [9.126, 5.378, 7.096], [7.634, 10.082, 6.053], [3.843, 5.244, 7.089], [1.698, 10.188, 16.48], [5.558, 7.742, 22.141], [5.557, 10.465, 21.948], [0.267, 2.438, 18.816], [9.058, 7.742, 22.14], [7.31, 5.256, 23.902], [2.023, 10.162, 19.872], [7.371, 3.777, 20.214], [9.06, 10.465, 21.948], [0.307, 2.815, 23.952], [9.058, 3.963, 23.529], [9.109, 4.974, 19.869], [7.452, 2.444, 18.668], [3.807, 5.256, 23.903], [9.056, 2.491, 22.14], [3.857, 7.668, 18.699], [3.807, 8.064, 23.955], [7.308, 2.814, 23.958], [8.99, 10.21, 19.785], [0.23, 9.09, 19.835], [8.858, 6.448, 18.561], [9.059, 9.212, 23.531], [0.309, 8.064, 23.954], [0.309, 0.006, 23.905], [8.839, 8.878, 18.023], [2.144, 4.927, 19.79], [0.347, 1.091, 20.338], [3.984, 3.883, 19.76], [7.186, 6.394, 20.316], [7.327, 1.125, 20.302], [5.75, 1.294, 18.309], [0.307, 5.256, 23.903], [2.059, 3.962, 23.529], [7.181, 7.659, 18.603], [3.741, 6.391, 20.296], [3.737, 9.071, 20.134], [7.308, 0.005, 23.905], [3.72, 1.064, 20.152], [1.557, 8.422, 13.63], [9.06, 5.216, 21.945], [1.745, 0.852, 18.164], [2.059, 10.465, 21.948], [5.559, 5.216, 21.947], [5.559, 2.491, 22.142], [3.217, 9.834, 15.375], [5.559, 3.962, 23.53], [7.308, 6.627, 22.429], [0.377, 6.0, 17.173], [4.658, 6.41, 15.517], [2.119, 8.734, 18.058], [2.059, 2.49, 22.14], [6.981, 4.901, 14.851], [3.808, 2.815, 23.956], [3.808, 1.376, 22.431], [5.687, 4.951, 19.81], [7.309, 8.064, 23.957], [2.057, 5.216, 21.946], [2.058, 9.212, 23.53], [9.09, 1.14, 18.364], [2.757, 5.996, 17.944], [0.307, 6.626, 22.428], [5.559, 9.212, 23.531], [0.307, 1.376, 22.43], [2.058, 7.742, 22.138], [3.808, 0.006, 23.906], [7.259, 9.138, 20.034], [0.34, 3.845, 20.269], [10.481, 7.609, 18.344], [7.15, 7.1, 16.534], [7.307, 1.376, 22.431], [3.808, 6.627, 22.429], [5.522, 10.356, 19.786], [0.488, 6.387, 20.045], [8.173, 8.7, 15.314], [6.025, 1.715, 10.022], [8.425, 0.442, 15.429], [9.183, 3.617, 18.328], [5.136, 2.936, 12.277], [8.864, 8.909, 13.298], [4.993, 0.928, 13.167], [8.939, 5.065, 13.753], [6.464, 4.132, 17.917], [9.863, 6.834, 14.648], [2.687, 1.156, 13.752], [5.471, 6.374, 18.331], [9.572, 1.382, 14.382], [2.932, 1.936, 15.961], [6.013, 5.453, 16.304], [9.479, 3.169, 14.646], [0.233, 8.768, 16.056], [3.714, 8.016, 14.345], [5.436, 8.915, 18.264], [2.018, 6.96, 15.505], [3.778, 2.344, 18.165]]}, "structure_after_r2SCAN": {"cell_angstrom": [10.5, 10.5, 29.0], "elements": "O Si Si O O O Si O O O O Si O Si Si O Si Si O O O Si Si O O O O O O O O O Si O O O Si Si O O O Si O O O O Si O Si O Si O O O O Si O O Si Si O O Si Si O O Si O Si O O O Hf O O Hf O O Hf O O O Hf Hf Hf O O Hf O O Hf O O Hf O O O Hf O O O O O O Hf Hf O O O O O O O O O O O Hf Hf O O O O O O Hf Hf O O Hf O O Hf Hf Hf O O O O Hf O Hf Hf Hf O Ho O O O Ho O O Ho O O Ho O Nb O Nb O O Ho O O Ho", "tags": "1101111001111010111110111011011110010100000000110000011001111100100100001221221122211221221112221111111221112112122212211121221222112222211112211111111111111111111111", "positions_angstrom": [[2.608, 0.714, 11.314], [1.611, 7.919, 9.2], [0.545, 3.571, 8.643], [3.479, 3.105, 10.936], [10.508, 4.646, 9.726], [7.276, 3.026, 11.894], [3.275, 3.752, 15.336], [4.433, 6.752, 5.056], [5.133, 9.379, 5.552], [9.274, 9.813, 10.653], [4.871, 5.497, 9.308], [9.938, 6.039, 10.35], [9.106, 1.031, 12.51], [8.955, 9.348, 6.692], [1.76, 6.02, 16.48], [5.259, 4.156, 5.112], [8.531, 10.052, 12.093], [5.598, 10.154, 12.925], [2.372, 8.892, 10.231], [7.229, 10.024, 9.227], [9.568, 5.809, 11.868], [8.358, 6.497, 7.946], [3.398, 9.872, 10.921], [4.432, 4.202, 16.356], [2.003, 4.753, 15.512], [4.256, 7.725, 7.493], [8.637, 6.503, 9.509], [0.726, 1.015, 14.853], [6.817, 6.023, 7.87], [1.768, 3.838, 18.132], [5.884, 9.281, 14.242], [3.703, 3.518, 13.802], [5.84, 0.32, 9.244], [9.848, 2.943, 7.668], [9.446, 10.3, 7.906], [4.192, 9.321, 12.299], [4.066, 5.213, 5.49], [2.085, 2.32, 10.978], [5.896, 3.523, 7.522], [5.955, 1.586, 5.596], [10.474, 4.151, 5.379], [6.244, 3.152, 5.976], [1.408, 8.662, 7.729], [2.59, 8.597, 5.488], [10.284, 9.016, 5.767], [8.441, 7.936, 7.266], [7.406, 2.635, 10.346], [1.313, 2.435, 9.526], [6.064, 0.06, 6.21], [7.864, 3.404, 5.79], [1.165, 8.214, 6.196], [2.559, 4.74, 5.042], [1.379, 4.453, 7.545], [8.603, 1.702, 9.745], [1.285, 2.471, 12.369], [1.242, 4.994, 5.994], [0.971, 6.608, 6.025], [2.523, 6.59, 9.058], [0.6, 8.016, 14.682], [8.73, 0.109, 9.343], [4.647, 10.074, 9.972], [7.188, 4.068, 9.61], [9.262, 3.897, 6.454], [3.867, 6.323, 8.283], [6.877, 10.208, 11.93], [5.434, 0.229, 7.71], [4.122, 8.143, 5.895], [0.375, 7.334, 10.015], [6.134, 4.733, 8.583], [9.126, 5.378, 7.096], [7.634, 10.082, 6.053], [3.843, 5.244, 7.089], [1.607, 10.464, 16.354], [5.454, 8.072, 21.96], [5.453, 10.795, 21.766], [0.167, 2.762, 18.643], [8.954, 8.071, 21.958], [7.206, 5.585, 23.721], [1.924, 10.47, 19.709], [7.266, 4.092, 20.054], [8.956, 10.794, 21.767], [0.203, 3.144, 23.771], [8.954, 4.292, 23.348], [9.013, 5.291, 19.694], [7.347, 2.768, 18.499], [3.703, 5.586, 23.721], [8.952, 2.82, 21.958], [3.766, 7.985, 18.531], [3.703, 8.394, 23.773], [7.204, 3.144, 23.777], [8.88, 10.533, 19.603], [0.114, 9.413, 19.645], [8.768, 6.785, 18.417], [8.955, 9.541, 23.35], [0.205, 8.393, 23.773], [0.205, 0.336, 23.724], [8.71, 9.203, 17.828], [2.044, 5.249, 19.616], [0.244, 1.41, 20.156], [3.885, 4.204, 19.578], [7.08, 6.714, 20.142], [7.23, 1.449, 20.121], [5.64, 1.634, 18.148], [0.203, 5.586, 23.721], [1.955, 4.291, 23.348], [7.078, 7.972, 18.45], [3.642, 6.719, 20.127], [3.652, 9.399, 19.962], [7.204, 0.334, 23.724], [3.61, 1.39, 19.97], [1.475, 8.715, 13.544], [8.956, 5.545, 21.764], [1.666, 1.164, 18.003], [1.955, 10.794, 21.766], [5.455, 5.546, 21.765], [5.455, 2.82, 21.961], [3.154, 10.126, 15.289], [5.455, 4.292, 23.348], [7.204, 6.956, 22.248], [0.316, 6.252, 17.098], [4.54, 6.732, 15.434], [2.016, 9.027, 17.925], [1.955, 2.82, 21.959], [6.827, 5.187, 14.682], [3.704, 3.144, 23.774], [3.704, 1.705, 22.249], [5.587, 5.27, 19.648], [7.205, 8.393, 23.775], [1.953, 5.545, 21.765], [1.954, 9.541, 23.349], [8.984, 1.46, 18.183], [2.7, 6.29, 17.8], [0.203, 6.956, 22.247], [5.455, 9.542, 23.35], [0.203, 1.705, 22.248], [1.954, 8.072, 21.957], [3.704, 0.335, 23.725], [7.156, 9.463, 19.868], [0.239, 4.16, 20.096], [10.38, 7.936, 18.158], [7.085, 7.362, 16.394], [7.203, 1.706, 22.25], [3.704, 6.956, 22.247], [5.42, 10.68, 19.604], [0.391, 6.709, 19.888], [8.049, 9.018, 15.264], [6.019, 1.772, 9.981], [8.355, 0.74, 15.245], [9.083, 3.94, 18.167], [5.128, 3.108, 12.212], [8.774, 9.028, 13.273], [4.927, 1.127, 13.083], [8.852, 5.343, 13.75], [6.406, 4.48, 17.759], [9.823, 7.05, 14.597], [2.669, 1.413, 13.696], [5.373, 6.693, 18.171], [9.537, 1.646, 14.216], [2.869, 2.248, 15.839], [5.912, 5.751, 16.17], [9.412, 3.431, 14.509], [0.127, 9.041, 15.958], [3.607, 8.299, 14.283], [5.342, 9.239, 18.09], [1.932, 7.272, 15.425], [3.654, 2.648, 18.024]]}, "notes_on_the_results": {"known_limit": "Where our DFT code holds a lanthanide's 4f shell in the core, it uses pslibrary's PAW files with an added f projector. That projector was set by agreement with VASP, so a repeat in VASP isn't wholly independent. "}, "run_times": ["melt and quench of 2 cells with the learned potential PET-MAD, 64 runs (166 atoms): 2,017 to 4,886 s each on 4 vCPUs (AMD EPYC, Intel Xeon).", "r²SCAN relaxation in our DFT code, 128 runs (166 atoms): 128 to 1,450 s each on 16 vCPUs (AMD EPYC, Intel Xeon).", "HSE06 single point in our DFT code, 4 runs (166 atoms): 413 to 630 s each on 16 vCPUs (AMD EPYC)."]}